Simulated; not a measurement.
{"formula": "K2O", "space_group": "Fm-3m", "property": "large polarons", "method": {"name": "r²SCAN, by Fröhlich's model and Feynman's solution of it, from the band masses, the Born charges and the vibrations at Γ", "program": "dft", "known_error": "In our tests on six simple semiconductors and halides, the electrons' coupling lay within 20% of the value that follows from measurements in five (listed by Devreese, arXiv:cond-mat/0004497) and was half of it in CuCl (whose measured phonon we took from memory), and holes, edges of d or f bands and compounds of Pb, Bi or Po weren't tested."}, "notes": ["Masses are in electron masses, at the polar phonons' energy from each band edge, and α is the Fröhlich coupling. The model leaves out short-range forces, which can trap a carrier whatever its α.", "The remaining notes are on the crystal's structure and ground state.", "The gap in r²SCAN is typically 20 to 30% too narrow, by our tests."], "caution": "Some of these results are doubtful; see the notes after them.", "values": {"electron_frohlich_coupling": 2.44, "electron_polaron_binding_meV": 111, "electron_polaron_mass_m_e": 0.67, "hole_frohlich_coupling": 9.06, "hole_polaron_binding_meV": null, "hole_polaron_mass_m_e": null, "mean_longitudinal_polar_phonon_meV": 44}, "structure": {"cell": {"a": 6.363}, "sites": [["K", "8c", 0.25, 0.25, 0.25], ["O", "4a", 0, 0, 0]], "relaxed_in": "r²SCAN", "starting_structure": "a measured one from the Crystallography Open Database"}, "ground_state": {"method": "r²SCAN", "program": "dft", "energy_above_hull_meV_per_atom": 0, "magnetic_order": "none"}, "notes_on_the_results": {"notes": ["ε∞ is 2.93 and ε₀ is 7.94, and 1/ε∞ − 1/ε₀, as a mean over directions, is 0.215. The longitudinal polar modes that screen most lie at about 44 meV.", "Electrons, at Γ: the conductivity mass is 0.41, and α uses ⟨√m⟩² = 0.41. Summed over the polar modes, α is 2.44, and with a mean phonon of 44 meV the length √(ħ/2mω) is 14.5 Å. The polaron is bound by 111 meV, and its mass is 0.67.", "Holes, at X: the conductivity mass is 4.9, and α uses ⟨√m⟩² = 5.7, over 2 bands. Summed over the polar modes, α is 9.06, and with a mean phonon of 44 meV the length √(ħ/2mω) is 3.9 Å. The polaron is bound by 509 meV, and its mass is 630. With the band's anisotropy, the coupling is taken to add to the polaron's mass as α = 10.25 would in a round band. The bands' mixing, which is left out, would make the polaron heavier. By direction and band, the masses run from about 2.6 to 54 or more, so one mass stands for them only roughly. The polaron's binding and mass count as no value, since so strongly coupled a carrier may well trap itself and hop, which a large polaron's model doesn't describe."]}, "run_times": {"this_property": ["r²SCAN DFPT Γ-point phonons, permittivity and Born charges with their ground state (3 atoms, 6×6×6 k-mesh, further k-points of its own for the field's response): 11 s on 4 vCPUs (AMD EPYC).", "r²SCAN single point with band energies, 2 runs (3 atoms, 5×5×5 k-mesh): 6 s (bands at 49 k-points) and 6 s (bands at 56 k-points) on 4 vCPUs (AMD EPYC).", "Together these used 92 vCPU-seconds."]}}